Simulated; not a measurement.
{"formula": "SnTa2O6", "space_group": "C2/c", "property": "point defect", "of": {"defect": "W on Ta's site"}, "method": {"name": "HSE06 supercell at one k-point, with the atoms held where r²SCAN left them after a search in PBEsol, and corrected for its size", "program": "VASP 6.6.1, with our DFT code for the band gap and the permittivities, and pydefect 0.10.1 for the correction", "known_error": "Twenty donors' levels were 0.13 eV from measured ones on average, but the eight deeper than 0.1 eV were 0.3 off and the worst 1.2."}, "notes": ["Charges from +1 to −1 were calculated, in a supercell of 72 atoms whose images lie 10.4 Å apart. There, at one mean-value k-point, away from Γ, VASP relaxed nine defect structures with PBEsol, and then, with r²SCAN, the best at each charge that the defect held. A relaxation stops, often at its first step in the second functional, once it is predicted to gain under 4 meV more in the first or 8 meV in the second, and that gain is counted. One that runs out of steps may have up to 50 meV left. The size correction (after Kumagai and Oba) uses a static permittivity of 21 to 123 by axis.", "Where W has a partly filled d or f shell, its levels are less sure, since its structures and spins are r²SCAN's, and a hybrid too can misplace such a shell.", "Each charge's spin was chosen in PBEsol, at a k-point that splits degenerate levels, so a higher one may be the true one. Only the nearest neighbours are listed, so longer bonds may be left out.", "In such a compound of Ta, HSE06's gap may be too wide as well as too narrow, and the levels' depths err with it.", "The remaining notes are on the crystal's structure and ground state.", "The gap in r²SCAN is typically 20 to 30% too narrow, by our tests."], "caution": "Some of these results are doubtful; see the notes after them.", "values": {"host_band_gap_eV": 3.03, "stable_charges": [1, 0, -1], "transition_levels": [{"charges": "+1/0", "above_valence_band_eV": 1.79, "below_conduction_band_eV": 1.24}, {"charges": "0/-1", "above_valence_band_eV": 2.17, "below_conduction_band_eV": 0.86}]}, "structure": {"cell": {"a": 17.264, "b": 4.87, "c": 5.556, "beta": 91.38}, "sites": [["Sn", "4e", 0, 0.2289, 0.25], ["Ta", "8f", 0.1699, 0.2434, 0.6635], ["O", "8f", 0.073, 0.08, 0.5945], ["O", "8f", 0.1442, 0.4594, 0.928], ["O", "8f", 0.2188, 0.062, 0.3515]], "relaxed_in": "r²SCAN", "starting_structure": "a calculated one from the Materials Project"}, "ground_state": {"method": "r²SCAN", "program": "our DFT code", "energy_above_hull_meV_per_atom": 0, "magnetic_order": "none"}, "notes_on_the_results": {"notes": ["VASP then ran HSE06 on three of the defect's structures and on the perfect cell, with the atoms held. Those are the states that were stable in r²SCAN or might become so, and the hybrid hasn't tested any other charge. The valence-band top is the perfect cell's highest level, moved by r²SCAN's step from its k-point to the true top, and the gap of 3.0 eV is HSE06's by our DFT code. These values leave out spin–orbit coupling, which narrows the ground state's gap by 0.05 eV.", "As the Fermi level rises through the gap, the defect's charge goes from +1 to 0, then −1. (+1/0) lies 1.79 eV above the valence-band top and 1.24 eV below the conduction-band bottom. (0/−1) lies 2.17 eV above the valence-band top and 0.86 eV below the conduction-band bottom.", "Counting from the valence-band top, the study from r²SCAN's energies, in the same gap, has (+1/0) at 1.91 eV; (0/−1) at 2.19 eV.", "At a charge of +1, it has 6 O at 1.80 to 2.11 Å, where Ta had 6 O at 1.87 to 2.15 Å. At a charge of 0, with one unpaired electron and 79% of the atoms' spin on one W, it has 6 O at 1.80 to 2.11 Å, where Ta had 6 O at 1.87 to 2.15 Å. At a charge of −1, with two unpaired electrons and 78% of the atoms' spin on one W, it has 6 O at 1.89 to 2.13 Å, where Ta had 6 O at 1.87 to 2.15 Å.", "At a charge of −1, HSE06 leaves a force of 0.8 eV/Å, net of any in the perfect cell, on an atom, so that state might gain up to some tenths of an eV by relaxing.", "The remaining notes are on the crystal's structure and ground state.", "The crystal's relaxation began in space group Cc with 18 atoms in the primitive cell, and ended within 0.03 Å of the higher symmetry of space group C2/c."]}, "run_times": {"this_property": ["Our DFT code, r²SCAN single point (18 atoms, 36 k-points): 8 s on 4 vCPUs (AMD EPYC).", "Our DFT code, HSE06 single point with band energies (18 atoms, 36 k-points, bands at 3 k-points): 67 s on 16 vCPUs (AMD EPYC).", "Our DFT code, r²SCAN single point with band energies (18 atoms, 100 k-points, bands at 4 k-points): 13 s on 4 vCPUs (AMD EPYC).", "Our DFT code, r²SCAN DFPT Γ-point phonons, permittivity and Born charges with their ground state (18 atoms, 72 k-points, further k-points of its own for the field's response): 49 s on 16 vCPUs (AMD EPYC).", "pydefect, finite-size charge corrections, 11 runs: 3 to 4 s each on 4 vCPUs (AMD EPYC), summing to 34 s.", "Its runs, timed or not, include those on the perfect crystal, and the semilocal search for the defect's structures."]}}